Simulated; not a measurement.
{"formula": "Pt0.619Nb0.381Se2", "space_group": "P-3m1", "property": "random alloy", "of": {"alloy": "Pt1-xNbxSe2", "x": 0.381}, "method": {"name": "r²SCAN+rVV10 on a special quasirandom cell of 63 atoms, at 0 K and without the entropy of mixing; the gap is HSE06's without spin–orbit coupling, from that cell's highest filled level to its lowest empty one", "program": "The DFT code, and icet 4.0 for the arrangement", "known_error": "In our tests on nine compounds of Pd, Pt or Ir without moments, none an oxide, fluoride or chloride, HSE06 missed the measured gap by 0.3 eV on average, either way."}, "notes": ["The gap is that of one small arrangement, whose outermost levels may lie on a few atoms, so it can differ in a larger cell.", "Neither end member was found to have moments, and the cell was calculated without spin.", "Spin–orbit coupling is left out, which may narrow the gap.", "The distances are means over each shared site's 6 nearest atoms.", "The formation energy is relative to bcc Nb, fcc Pt and trigonal Se."], "caution": "Some of these results are doubtful; see the notes after them.", "structure": {"cell": {"a": 3.605, "c": 5.995}, "sites": [[{"Pt": 0.619, "Nb": 0.381}, "1a", 0, 0, 0], ["Se", "2d", "1/3", "2/3", 0.2445]], "relaxed_in": "r²SCAN+rVV10", "starting_structure": "one between the relaxed PtSe2 and NbSe2, both begun in the structure of PtSe2, which is a measured one from the Crystallography Open Database"}, "values": {"band_gap_eV": 0.29, "mixing_energy_meV_per_atom": 47.4, "interaction_parameter_eV_per_shared_site": 0.603, "formation_energy_eV_per_atom": -0.593, "density_g_per_cm3": 7.73, "volume_Å3_per_atom": 22.48, "volume_above_vegards_law_percent": 4.1, "mean_nearest_neighbour_distances_Å": {"Pt–Se": 2.52, "Nb–Se": 2.63}}, "ground_state": {"method": "r²SCAN+rVV10", "program": "dft", "energy_above_hull_meV_per_atom": 65}, "notes_on_the_results": {"notes": ["NbSe2 keeps this space group, but differs much from PtSe2 in its atoms' places or its cell's shape, and the mixing energy and Vegard's law are taken from that form.", "Among measured and predicted phases the hull is of PtSe2 (P-3m1) and NbSe2 (P6_3/mmc), and lies 18 meV per atom below those end members.", "Two Nb atoms in the cell lie only 2.94 Å apart, against 3.54 for the nearest two of Pt, so its values may be those of bonded pairs.", "The structure is the supercell's average, in PtSe2's symmetry, and the atoms lie up to 0.49 Å from its sites. A learned potential took the relaxation's first steps, and DFT finished it."]}, "run_times": {"this_property": ["r²SCAN+rVV10 single point, 4 runs (3 atoms): from 4 s (700 k-points, light settings) to 6 s (700 k-points, spin-polarised, light settings) on 4 vCPUs, summing to 21 s.", "r²SCAN+rVV10 relaxation, 3 runs (3 atoms): from 8 s (288 k-points, 8 steps) to 38 s (3,888 k-points, 6 steps) on 4 vCPUs (Intel Xeon), summing to 65 s.", "r²SCAN+rVV10 single point with band energies, 3 runs (3 atoms, 864 k-points): from 6 s (bands at 14 k-points) to 18 s (bands at 1,251 k-points) on 4 vCPUs, summing to 34 s.", "r²SCAN+rVV10 single point with density of states (3 atoms, 2,673 k-points): 13 s on 4 vCPUs (Intel Xeon 6975P-C).", "r²SCAN+rVV10+SOC single point with density of states (3 atoms, 2,673 k-points): 25 s on 4 vCPUs (Intel Xeon 6975P-C).", "r²SCAN+rVV10+SOC single point with band energies (3 atoms, 2,673 k-points, bands at 11 k-points): 55 s on 4 vCPUs (Intel Xeon Platinum 8259CL).", "The learned potential PET-MAD, first guess at the structure, which DFT may not use (3 atoms): 11 s on 4 vCPUs (AMD EPYC).", "r²SCAN+rVV10 single point, 7 runs: from 6 s (3 atoms, 196 k-points, spin-polarised) to 10 s (6 atoms, 288 k-points, spin-polarised, light settings) on 4 vCPUs, summing to 53 s.", "r²SCAN+rVV10 single point, 3 runs: from 5 s (6 atoms, 288 k-points, spin-polarised, light settings) to 4.2 min (63 atoms, 80 k-points) on 16 vCPUs (AMD EPYC), summing to 4.3 min.", "r²SCAN+rVV10 relaxation, 6 runs: from 10 s (3 atoms, 648 k-points, spin-polarised, 7 steps) to 3.3 min (63 atoms, 36 k-points, 6 steps) on 16 vCPUs (AMD EPYC), summing to 4.4 min.", "r²SCAN+rVV10 relaxation, 3 runs (3 atoms): from 9 s (243 k-points, 6 steps) to 15 s (240 k-points, spin-polarised, 8 steps) on 4 vCPUs, summing to 39 s.", "r²SCAN+rVV10 single point with band energies (3 atoms, 847 k-points, bands at 348 k-points): 9 s on 4 vCPUs (Intel Xeon).", "r²SCAN+rVV10 single point with band energies, 3 runs (63 atoms, 18 k-points): from 2.6 min (bands at 30 k-points) to 7.0 min (bands at 96 k-points) on 16 vCPUs (AMD EPYC), summing to 16 min.", "The learned potential PET-MAD, relaxations of the shaken end members, with the choice of their supercell (63 atoms): 38 s on 4 vCPUs (AMD EPYC).", "icet and the learned potential PET-MAD, search for a special quasirandom structure, and its relaxation to start DFT from (63 atoms): 98 s on 4 vCPUs (AMD EPYC).", "r²SCAN+rVV10 relaxation, unconverged (63 atoms, 36 k-points, 7 steps): 5.3 min on 16 vCPUs (AMD EPYC).", "HSE06 single point with band energies (63 atoms, 4 k-points, bands at 3 k-points): 3.9 min on 32 vCPUs (AMD EPYC).", "HSE06 single point (63 atoms, 4 k-points): 1.8 min on 32 vCPUs (AMD EPYC).", "Together these used 12 vCPU-hours.", "Of these, the runs added for a random alloy's supercell (methods run: r²SCAN+rVV10, a learned potential, HSE06) used 12 vCPU-hours.", "A calculation may also rest on runs that weren't added for it.", "Its runs, timed or not, include those on its pure end members."]}}